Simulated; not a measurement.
{"formula": "AgBi2O4", "space_group": "P4/ncc", "property": "band gap and magnetic moments under pressure", "method": {"name": "r²SCAN, from cells of slightly less and more volume with the shape and atoms relaxed, at 0 K", "program": "dft", "known_error": "In our tests of r²SCAN on nine mostly stiff crystals without moments, the gap's dE/d ln V was on average 1.0 eV from the measured one and its dE/dP 7 meV per GPa, though a soft crystal's error per GPa can be many times that, and those tests say nothing of a magnet's slopes."}, "notes": ["The slopes leave out spin–orbit coupling, which can change them.", "The remaining notes are on the crystal's structure and ground state.", "r²SCAN can choose the wrong magnetic order, or give one to a crystal that really has none."], "caution": "Some of these results are doubtful; see the notes after them.", "values": {"gap_slope_with_pressure_meV_per_GPa": -11.0, "gap_slope_with_log_volume_eV": 0.47, "least_direct_gap_slope_with_log_volume_eV": 0.33, "log_moment_slope_with_log_volume": -0.05, "hydrostatic_bulk_modulus_GPa": 42.9}, "structure": {"origin_choice": 2, "cell": {"a": 8.996, "c": 5.842}, "sites": [["Ag", "4c", 0.25, 0.25, 0.0754], ["Bi", "8f", 0.0757, 0.9243, 0.25], ["O", "16g", 0.0431, 0.1352, 0.0906]], "relaxed_in": "r²SCAN", "starting_structure": "a guess, made by putting other elements into another crystal's structure, and relaxing or resizing it with learned potentials"}, "ground_state": {"method": "r²SCAN", "program": "dft", "energy_above_hull_meV_per_atom": 20, "band_gap_eV": 0.62, "band_gap_with_spin_orbit_eV": 0.59, "magnetic_order": "antiferromagnetic"}, "notes_on_the_results": {"notes": ["With 2% less and more volume (steps of 0.02 in ln V), and the shape and atoms relaxed, in the same magnetic order, the pressure changes by +0.89 and −0.82 GPa, which is a bulk modulus of 42.9 GPa. Each 1% of volume changes a by 0.37% and c by 0.26%.", "The r²SCAN gap changes by −10 meV when squeezed and by +9 meV when stretched, so dE/d ln V is 0.47 eV and dE/dP is −11.0 meV per GPa.", "The least direct gap changes by −8 meV when squeezed and by +6 meV when stretched, so its dE/d ln V is 0.33 eV and its dE/dP is −7.7 meV per GPa.", "The integral of the spin density's size, which is 0.14 μB per atom, changes by +0.04% when squeezed and by −0.15% when stretched, so d ln m/d ln V is −0.05.", "A slope of under 1 eV in the volume is within the method's error, so even its sign is unsure.", "The remaining notes are on the crystal's structure and ground state.", "The ground state's band edges weren't searched for again with spin–orbit coupling, so its gap with that may be too wide.", "Without a U, the gap in r²SCAN of a compound with moments on an open d shell can be several times too narrow."]}, "run_times": {"this_property": ["r²SCAN relaxation in a fixed cell, 5 runs (28 atoms, 90 k-points, spin-polarised): from 48 s (1 step) to 1.8 min (5 steps) on 16 vCPUs (AMD EPYC), summing to 7.4 min.", "r²SCAN single point with band energies, 3 runs (28 atoms, 90 k-points, bands at 34 k-points, spin-polarised): 48 to 55 s each on 16 vCPUs (AMD EPYC), summing to 2.5 min.", "Together these used 2.7 vCPU-hours."]}}